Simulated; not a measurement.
{"formula": "Cr2SiO4", "space_group": "Fddd", "property": "magnetic ordering temperature, exchange couplings and magnons", "method": {"name": "r²SCAN+U (U = 1 eV on Cr) fit to collinear orders' energies, with a classical Monte Carlo", "program": "The DFT code and UppASD 6.0.2", "known_error": "On oxides and fluorides with a U it was mostly too low, and came within a quarter of the measured ordering temperature for 7 of 9 in our first test but only 1 of 11 in a second, where it gave 0.1 to 2 times the measured one, and it was far too high for a ferromagnetic iodide."}, "notes": ["The couplings are from the energies of collinear orders, with the relaxed crystal held. 14 runs were made, in cells of up to 28 atoms. The k-meshes have 32 to 63 points.", "The magnons are from linear spin-wave theory without anisotropy.", "The Curie–Weiss temperature is much rougher than an ordering temperature, and can have the wrong sign where couplings compete.", "A coupling's neighbours are the number of such pairs that an atom of its first site has, on average.", "With the same couplings, quantum spins S would have mean-field and Curie–Weiss temperatures (S + 1)/S times as large as these classical ones.", "With a U the couplings and magnons may still be too strong. Classical spins order too low, which can hide that in the temperature.", "The remaining notes are on the crystal's structure and ground state.", "In our tests on oxides, the gap in r²SCAN with a U missed measured ones by 0.5 eV on average, and was about as often too wide as too narrow.", "r²SCAN+U can choose the wrong magnetic order, or give one to a crystal that really has none."], "caution": "The crystal's structure or ground state is in some doubt; see the notes after the results.", "values": {"neel_temperature_K": 55, "mean_field_temperature_K": 819, "curie_weiss_temperature_K": -863, "model_keeps_the_order": true, "magnon_bandwidth_meV": 42, "fastest_magnon_speed_km_per_s": 15, "slowest_magnon_speed_km_per_s": 5.1, "mean_spins_with_what_they_induce_μB": {"Cr": 4.0}, "chief_couplings": [{"pair": "Cr–Cr", "distance_Å": 2.76, "neighbours": 1, "spins": "opposed", "J_meV": -201.5}, {"pair": "Cr–Cr", "distance_Å": 3.15, "neighbours": 2, "spins": "opposed", "J_meV": -3.3}, {"pair": "Cr–Cr", "distance_Å": 3.53, "neighbours": 2, "spins": "opposed", "J_meV": -4.6}, {"pair": "Cr–Cr", "distance_Å": 3.96, "neighbours": 4, "spins": "parallel", "J_meV": -1.0}, {"pair": "Cr–Cr", "distance_Å": 5.62, "neighbours": 4, "spins": "parallel", "J_meV": -0.39}]}, "structure": {"origin_choice": 2, "cell": {"a": 5.686, "b": 9.687, "c": 11.179}, "sites": [["Cr", "16f", 0.125, 0.4827, 0.125], ["Si", "8a", 0.125, 0.125, 0.125], ["O", "32h", 0.0434, 0.2706, 0.4509]], "relaxed_in": "r²SCAN+U (U = 1 eV on Cr)", "starting_structure": "a measured one from the Crystallography Open Database"}, "ground_state": {"method": "r²SCAN+U", "program": "dft", "energy_above_hull_meV_per_atom": 90, "magnetic_order": "antiferromagnetic"}, "notes_on_the_results": {"notes": ["They are fitted to E = −Σ J e·e over pairs of unit vectors, so a positive J favours parallel spins. There are 7 couplings, out to 5.6 Å, which take in those of longer bonds. Of the couplings, 2 are too small to tell from none, and taken as none. The fit misses the energies by 0.31 meV per spin, where those energies span 220 meV per spin.", "All of one atom's couplings add up to: Cr +212 meV. In such a sum each counts as positive where it favours this order. In the model, parallel spins lie 217 meV per spin above this order, with the structure held.", "In the model this order is stable against every small turn, so no spiral, canting or other order lies lower.", "The remaining notes are on the crystal's structure and ground state.", "The lowest calculated mixture of competing phases rests on the fitted energy of Cr, with which that metal's compounds are usually off by 0.1 eV for each of its atoms, and seldom by over 0.3. Alloys and other metal-rich compounds of Cr are left out in r²SCAN+U, and one of them might lower the mixture."]}, "run_times": {"this_property": ["r²SCAN+U single point, 8 runs (spin-polarised): from 12 s (14 atoms, 63 k-points) to 28 s (28 atoms, 32 k-points) on 4 vCPUs (AMD EPYC), summing to 2.7 min.", "r²SCAN+U single point, 6 runs (28 atoms, 32 k-points, spin-polarised): 5 to 12 s each on 16 vCPUs (AMD EPYC), summing to 47 s.", "UppASD, classical Heisenberg Monte Carlo temperature scan with the model's ground state and spin waves (4 spins and 26 couplings per cell, supercells of some thousands of spins): 19 s on 16 vCPUs (AMD EPYC).", "Together these used 28 vCPU-minutes."]}}